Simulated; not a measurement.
{"formula": "Sr5Ca4Mg", "space_group": "P4/mmm", "property": "electric field gradients and quadrupole couplings", "method": {"name": "r²SCAN", "program": "dft", "known_error": "In our tests on 74 crystals, none a known magnet or with a U, 83 quadrupole couplings lay typically 10% from the measured ones, but small ones can be far off, and in four salts with nearly degenerate d orbitals Fe's Mössbauer splittings were mostly 1.6 to 3 times too large."}, "notes": ["The gradients are for atoms at rest. Vzz is the tensor's principal value of largest size. A coupling is the size of eQVzz/h, for the isotope's tabulated quadrupole moment Q (Stone, IAEA, INDC(NDS)-0833, 2021). A site's number counts its element's sites in the structure's order.", "The gradients are those of the magnetic state, whose order, uneven filling of the orbitals or slight distortion can give a site a gradient or an asymmetry that the structure's symmetry forbids. Where it makes a site's atoms differ, the largest is given. An NQR line leaves out the hyperfine field of that order, which would split it."], "caution": "Some of these results are doubtful; see the notes after them.", "values": {"sites": {"Sr1": {"Vzz_1e21_V_per_m2": -0.54, "asymmetry": 0.0, "isotope": "87Sr", "quadrupole_coupling_size_MHz": 3.99, "highest_NQR_line_MHz": 0.664}, "Sr2": {"Vzz_1e21_V_per_m2": -0.55, "asymmetry": 0.0, "isotope": "87Sr", "quadrupole_coupling_size_MHz": 4.07, "highest_NQR_line_MHz": 0.678}, "Sr3": {"Vzz_1e21_V_per_m2": null}, "Ca1": {"Vzz_1e21_V_per_m2": 0.14, "asymmetry": 0.0, "isotope": "43Ca", "quadrupole_coupling_size_MHz": 0.141, "highest_NQR_line_MHz": 0.03}, "Ca2": {"Vzz_1e21_V_per_m2": 0.11, "asymmetry": 0.0, "isotope": "43Ca", "quadrupole_coupling_size_MHz": 0.111, "highest_NQR_line_MHz": 0.024}, "Mg": {"Vzz_1e21_V_per_m2": 0.07, "asymmetry": 0.0, "Vzz_axis": "along c", "isotope": "25Mg", "quadrupole_coupling_size_MHz": 0.329, "highest_NQR_line_MHz": 0.099}}}, "structure": {"cell": {"a": 4.193, "c": 26.887}, "sites": [["Sr", "1a", 0, 0, 0], ["Sr", "2g", 0, 0, 0.2116], ["Sr", "2g", 0, 0, 0.4232], ["Ca", "2h", 0.5, 0.5, 0.1058], ["Ca", "2h", 0.5, 0.5, 0.3173], ["Mg", "1d", 0.5, 0.5, 0.5]], "relaxed_in": "r²SCAN", "starting_structure": "a calculated one from the Alexandria database"}, "ground_state": {"method": "r²SCAN", "program": "dft", "energy_above_hull_meV_per_atom": 36, "magnetic_order": "ferromagnetic", "kind_of_order_is_decided_in_this_method": false}, "notes_on_the_results": {"notes": ["In 10²¹ V/m², Vzz comes out as −0.11 (asymmetry 0.00) at Sr3. That isn't given as a value, since it changes much with the k-points.", "At Mg, a coarser mesh of k-points changes the gradient by 12%.", "At Sr1, Sr2, Ca1 and Ca2, a coarser mesh of k-points may change the gradient by up to a quarter, or by 0.04 × 10²¹ V/m² where it is small.", "The remaining notes are on the crystal's structure and ground state.", "The magnetic order is undecided, since no order with opposed spins was tried. DFT often gives a metal weak moments that the real one lacks, so this one's may not be real."]}, "run_times": {"this_property": ["r²SCAN single point with electric field gradients, 2 runs (10 atoms, spin-polarised): 56 s (484 k-points) and 1.8 min (800 k-points) on 16 vCPUs (AMD EPYC)."]}}